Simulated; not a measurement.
{"formula": "MnF4", "space_group": "P2_1/c", "property": "phonon spectrum", "method": {"name": "harmonic phonons by finite displacements in r²SCAN+U+rVV10", "program": "The DFT code for the forces and phonopy 4.13 for the interpolation, with our own scripts for the force constants and sums", "known_error": "In our tests of r²SCAN on magnetic insulators, mostly with a U, the highest optical frequency at Γ, without any longitudinal shift, was typically 1% from the measured one and at worst 35% (17 crystals), and the entropy, which lacks the spins' part, up to 22% too low (4)."}, "notes": ["The force constants are from frozen waves at 8 distinct wavevectors, on a superlattice that is at least 9 Å across.", "The LO–TO splitting is from Born charges and ε∞ found by perturbation theory with PBEsol+U, on the crystal as relaxed in PBEsol+U, with a U of 3.9 eV on Mn, so the longitudinal modes and the highest frequency are less sure than the rest.", "The optical frequencies at Γ are without the shift of the longitudinal modes.", "The sums over the modes are given whether or not the crystal survives to each temperature, and leave out anharmonicity, thermal expansion and the spins' part.", "An instability between the calculated wavevectors could be missed, as could a weak one to a uniform strain.", "The Debye temperature is that of a Debye spectrum with the same mean frequency, and can lie far from the usual one, which rests on the sound waves.", "The dispersion's lines are in the reciprocal axes of the conventional cell, and run from Γ up to the wave that doubles the primitive cell. A point with * is interpolated, which is least sure for the lowest branches, and can make a real mode imaginary. At ζ = 0 the longitudinal modes have their shift for that direction. On a superlattice under 10 Å across, a low mode with * can be off by half or more, as one was in our test of HfVGe.", "Wavevectors q are in the reciprocal axes of the conventional cell.", "The remaining notes are on the crystal's structure and ground state.", "In our tests on five chlorides and bromides, the gap in r²SCAN with a U was up to 1.5 eV too narrow. We have tested no fluoride, whose gap may be several eV too narrow.", "r²SCAN+U+rVV10 can choose the wrong magnetic order, or give one to a crystal that really has none."], "caution": "Some of these results are doubtful; see the notes after them.", "values": {"has_imaginary_modes": false, "highest_frequency_cm-1": 799, "optical_frequencies_at_gamma_cm-1": [63, 74, 85, 88, 111, 126, 132, 150, 150, 165, 181, 189, 189, 191, 196, 202, 232, 236, 241, 247, 259, 272, 273, 277, 289, 293, 303, 304, 305, 308, 320, 325, 326, 366, 369, 372, 382, 416, 423, 424, 458, 514, 514, 525, 559, 559, 583, 590, 626, 732, 741, 742, 747, 749, 758, 761, 766], "highest_longitudinal_frequency_at_gamma_cm-1": 799, "frequencies_at_zone_boundary_cm-1": {"q = (0, 0, 1/2)": [42, 42, 49, 49, 79, 79, 96, 96, 127, 127, 157, 157, 168, 168, 182, 182, 195, 195, 209, 209, 247, 247, 255, 255, 269, 269, 292, 292, 295, 295, 309, 309, 316, 316, 324, 324, 364, 364, 382, 382, 418, 418, 458, 458, 514, 514, 560, 560, 568, 568, 647, 647, 736, 736, 745, 745, 759, 759, 771, 771], "q = (1/2, 0, 0)": [42, 50, 62, 68, 77, 83, 88, 103, 112, 136, 147, 154, 160, 184, 186, 191, 191, 197, 211, 225, 238, 239, 245, 264, 272, 272, 276, 284, 291, 292, 304, 308, 312, 318, 328, 330, 366, 369, 371, 386, 416, 422, 433, 467, 512, 514, 526, 560, 561, 563, 609, 616, 734, 739, 741, 742, 758, 766, 781, 786], "q = (1/2, 0, 1/2)": [57, 57, 67, 67, 85, 85, 95, 95, 120, 120, 155, 155, 170, 170, 181, 181, 192, 192, 210, 210, 250, 250, 255, 255, 269, 269, 286, 286, 296, 296, 304, 304, 318, 318, 324, 324, 364, 364, 382, 382, 417, 417, 456, 456, 511, 511, 551, 551, 562, 562, 612, 612, 736, 736, 743, 743, 762, 762, 782, 782], "q = (0, 1/2, 0)": [62, 62, 80, 80, 92, 92, 115, 115, 136, 136, 139, 139, 172, 172, 182, 182, 194, 194, 204, 204, 234, 234, 252, 252, 269, 269, 277, 277, 301, 301, 309, 309, 316, 316, 331, 331, 359, 359, 391, 391, 420, 420, 431, 431, 530, 530, 551, 551, 568, 568, 591, 591, 737, 737, 746, 746, 759, 759, 782, 782], "q = (0, 1/2, 1/2)": [64, 64, 77, 77, 79, 79, 117, 117, 134, 134, 154, 154, 159, 159, 192, 192, 197, 197, 211, 211, 218, 218, 252, 252, 276, 276, 280, 280, 306, 306, 307, 307, 315, 315, 318, 318, 370, 370, 383, 383, 421, 421, 431, 431, 532, 532, 549, 549, 573, 573, 585, 585, 737, 737, 746, 746, 759, 759, 781, 781], "q = (1/2, 1/2, 0)": [67, 67, 87, 87, 91, 91, 120, 120, 135, 135, 147, 147, 172, 172, 176, 176, 191, 191, 201, 201, 237, 237, 258, 258, 269, 269, 279, 279, 292, 292, 307, 307, 313, 313, 331, 331, 358, 358, 392, 392, 419, 419, 439, 439, 528, 528, 554, 554, 572, 572, 574, 574, 744, 744, 750, 750, 764, 764, 770, 770], "q = (1/2, 1/2, 1/2)": [73, 73, 73, 73, 89, 89, 120, 120, 134, 134, 155, 155, 164, 164, 181, 181, 197, 197, 210, 210, 221, 221, 259, 259, 277, 277, 278, 278, 296, 296, 305, 305, 316, 316, 317, 317, 371, 371, 382, 382, 421, 421, 439, 439, 532, 532, 548, 548, 571, 571, 575, 575, 746, 746, 749, 749, 762, 762, 771, 771]}, "dispersion_cm-1": {"(ζ, 0, 0)": {"ζ = 0": [0, 0, 0, 63, 74, 85, 88, 111, 126, 132, 150, 150, 165, 181, 189, 189, 191, 196, 202, 232, 236, 241, 247, 259, 272, 273, 277, 293, 293, 303, 304, 305, 308, 320, 326, 328, 366, 369, 372, 382, 416, 423, 431, 458, 514, 514, 526, 559, 559, 583, 610, 626, 741, 742, 745, 747, 758, 761, 766, 779], "ζ = 1/4*": [28, 33, 45, 66, 72, 82, 87, 108, 120, 134, 148, 155, 160, 183, 187, 190, 191, 194, 209, 228, 238, 240, 246, 262, 271, 272, 276, 289, 292, 297, 304, 309, 309, 319, 325, 330, 367, 368, 372, 384, 416, 423, 432, 463, 513, 514, 526, 560, 560, 573, 613, 618, 737, 741, 744, 744, 754, 763, 777, 782], "ζ = 1/2": [42, 50, 62, 68, 77, 83, 88, 103, 112, 136, 147, 154, 160, 184, 186, 191, 191, 197, 211, 225, 238, 239, 245, 264, 272, 272, 276, 284, 291, 292, 304, 308, 312, 318, 328, 330, 366, 369, 371, 386, 416, 422, 433, 467, 512, 514, 526, 560, 561, 563, 609, 616, 734, 739, 741, 742, 758, 766, 781, 786]}, "(0, ζ, 0)": {"ζ = 0": [0, 0, 0, 63, 74, 85, 88, 111, 126, 132, 150, 150, 165, 182, 189, 189, 191, 196, 202, 232, 236, 241, 247, 259, 273, 276, 277, 289, 295, 303, 303, 308, 310, 320, 325, 326, 369, 372, 381, 382, 416, 423, 424, 460, 514, 525, 527, 559, 559, 590, 626, 638, 732, 741, 742, 749, 749, 761, 766, 799], "ζ = 1/4*": [32, 54, 59, 76, 77, 85, 99, 114, 131, 141, 141, 144, 160, 179, 182, 191, 191, 200, 201, 220, 230, 240, 257, 257, 260, 269, 278, 286, 297, 304, 308, 310, 312, 314, 328, 333, 359, 367, 385, 389, 416, 423, 426, 447, 516, 530, 536, 557, 564, 581, 606, 619, 735, 741, 743, 748, 759, 760, 767, 794], "ζ = 1/2": [62, 62, 80, 80, 92, 92, 115, 115, 136, 136, 139, 139, 172, 172, 182, 182, 194, 194, 204, 204, 234, 234, 252, 252, 269, 269, 277, 277, 301, 301, 309, 309, 316, 316, 331, 331, 359, 359, 391, 391, 420, 420, 431, 431, 530, 530, 551, 551, 568, 568, 591, 591, 737, 737, 746, 746, 759, 759, 782, 782]}, "(0, 0, ζ)": {"ζ = 0": [0, 0, 0, 63, 74, 85, 88, 111, 126, 132, 150, 153, 165, 181, 189, 189, 191, 200, 202, 232, 236, 241, 247, 259, 272, 273, 277, 289, 293, 303, 305, 305, 308, 320, 326, 334, 366, 369, 375, 382, 416, 423, 456, 458, 514, 514, 559, 559, 561, 583, 626, 668, 732, 741, 742, 747, 758, 761, 766, 776], "ζ = 1/4*": [21, 27, 44, 61, 62, 87, 90, 106, 125, 131, 153, 154, 167, 176, 185, 187, 192, 198, 204, 218, 240, 245, 255, 256, 270, 272, 285, 290, 293, 302, 305, 308, 310, 319, 320, 334, 365, 365, 379, 383, 416, 422, 457, 459, 514, 514, 559, 560, 563, 578, 633, 662, 734, 739, 743, 747, 758, 760, 768, 774], "ζ = 1/2": [42, 42, 49, 49, 79, 79, 96, 96, 127, 127, 157, 157, 168, 168, 182, 182, 195, 195, 209, 209, 247, 247, 255, 255, 269, 269, 292, 292, 295, 295, 309, 309, 316, 316, 324, 324, 364, 364, 382, 382, 418, 418, 458, 458, 514, 514, 560, 560, 568, 568, 647, 647, 736, 736, 745, 745, 759, 759, 771, 771]}}, "density_of_states": {"bin_width_cm-1": 40, "percent_of_modes": [1, 6, 7, 7, 9, 5, 9, 13, 3, 6, 5, 2, 2, 5, 5, 2, 0, 0, 8, 5]}, "mean_frequency_cm-1": 351, "mean_frequency_by_element_cm-1": {"Mn": 368, "F": 346}, "debye_temperature_of_the_mean_frequency_K": 672, "widest_gap_cm-1": 61, "branch_groups": [{"branches": 36, "range_cm-1": [0, 337], "kinetic_energy_percent": {"F": 81, "Mn": 19}}, {"branches": 4, "range_cm-1": [356, 392], "kinetic_energy_percent": {"F": 81, "Mn": 19}}, {"branches": 4, "range_cm-1": [410, 467], "kinetic_energy_percent": {"F": 85, "Mn": 15}}, {"branches": 8, "range_cm-1": [509, 671], "kinetic_energy_percent": {"F": 81, "Mn": 19}}, {"branches": 8, "range_cm-1": [732, 799], "kinetic_energy_percent": {"F": 71, "Mn": 29}}], "zero_point_energy_meV_per_atom": 65.2, "vibrational_free_energy_meV_per_atom": {"50 K": 65, "100 K": 63, "200 K": 53, "298 K": 35, "600 K": -55, "1000 K": -231}, "vibrational_entropy_J_per_K_mol_atoms": {"50 K": 1.7, "100 K": 5.6, "200 K": 13.9, "298 K": 20.8, "600 K": 35.8, "1000 K": 48.0}, "isochoric_heat_capacity_J_per_K_mol_atoms": {"50 K": 3.3, "100 K": 8.4, "200 K": 15.5, "298 K": 19.2, "600 K": 23.1, "1000 K": 24.2}, "isochoric_specific_heat_at_298_K_J_per_g_K": 0.733, "mean_on_site_force_constant_N_per_m": {"Mn": 630, "F": 182}, "rms_displacement_along_one_axis_at_298_K_Å": {"Mn": 0.099, "F": 0.128}, "rms_displacement_along_one_axis_at_0_K_Å": {"Mn": 0.041, "F": 0.064}, "rms_displacement_by_axis_at_298_K_Å": {"Mn": {"a": 0.113, "b": 0.096, "c": 0.085}, "F": {"a": 0.139, "b": 0.126, "c": 0.118}}}, "structure": {"cell": {"a": 5.308, "b": 4.704, "c": 9.39, "beta": 93.54}, "sites": [["Mn", "4e", 0.1422, 0.0254, 0.3706], ["F", "4e", 0.0613, 0.207, 0.2003], ["F", "4e", 0.163, 0.6566, 0.0463], ["F", "4e", 0.2988, 0.1838, 0.9391], ["F", "4e", 0.402, 0.6344, 0.8087]], "relaxed_in": "r²SCAN+U+rVV10 (U = 1.7 eV on Mn)", "starting_structure": "a guess, made by putting other elements into another crystal's structure, and relaxing or resizing it with learned potentials"}, "ground_state": {"method": "r²SCAN+U+rVV10", "program": "dft", "energy_above_hull_meV_per_atom": 17, "magnetic_order": "antiferromagnetic"}, "notes_on_the_results": {"notes": ["The zone's boundary is listed only where a wave doubles the cell. The softest mode there has 61% of its kinetic energy on F and 39% on Mn, and moves the atoms mostly along a. F moves furthest.", "The displacements are rough, since they rest on long waves that slide layers, chains or molecules past one another.", "The forces are those of its calculated antiferromagnetic order at 0 K.", "The remaining notes are on the crystal's structure and ground state.", "The crystal's relaxation moved far from the starting structure.", "The crystal lies 17 meV per atom above another structure of this formula, one from the Materials Project in space group I4_1/a."]}, "run_times": {"this_property": ["r²SCAN+U+rVV10 single point, 139 runs (spin-polarised): from 12 s (40 atoms, 32 k-points) to 2.6 min (80 atoms, 16 k-points) on 16 vCPUs, summing to 1.9 h.", "PBEsol+U single point (40 atoms, 24 k-points, spin-polarised): 6 s on 16 vCPUs (AMD EPYC).", "PBEsol+U relaxation, 3 runs (40 atoms, spin-polarised): from 8 s (18 k-points, 2 steps) to 26 s (24 k-points, 13 steps) on 16 vCPUs (AMD EPYC), summing to 54 s.", "PBEsol+U single point with band energies, 2 runs (40 atoms, 72 k-points, spin-polarised): 30 s (bands at 50 k-points) and 36 s (bands at 61 k-points) on 16 vCPUs (AMD EPYC).", "PBEsol+U DFPT permittivity and Born charges with their ground state (40 atoms, 30 k-points, further k-points of its own for the field's response, spin-polarised): 45 s on 16 vCPUs (AMD EPYC).", "phonopy, phonon spectrum and thermal properties from given force constants (20 atoms): 16 s on 4 vCPUs (Intel Xeon).", "phonopy, phonon density of states from given force constants (20 atoms): 6 s on 4 vCPUs (Intel Xeon).", "phonopy, phonon dispersion from given force constants (20 atoms): 2 s on 4 vCPUs (Intel Xeon).", "Together these used 31 vCPU-hours."]}}